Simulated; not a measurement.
{"material": "amorphous Si₇₅P₁₄Al₁₁ oxide", "family": "silicate glasses and oxynitrides", "design": {"base": "Si", "second": "P", "second_percent": 14, "third": "Al", "third_percent": 11, "fourth": null, "fourth_percent": 0, "nitrogen": 0}, "nominal_atomic_percent": {"Al": 3.65, "O": 66.83, "P": 4.64, "Si": 24.88}, "method": "The learned potential PET-MAD-S 1.6 cooled 6 melts of about 98 atoms (starting temperature 3900 to 4500 K) at 85 to 98 K/ps, with its pressure corrected to DFT's, to 45% of their starting temperature, and then to 300 K in a few ps. r²SCAN+rVV10 then relaxed each glass's atoms and volume at 0 K. Springs kept the hot anions from pairing. So fast a quench leaves more disorder than a real glass has, and the composition may really crystallise or unmix. VASP then calculated the cells in r²SCAN+rVV10 at one k-point, without spin. A cell counts as relaxed if no force is over 0.15 eV/Å. A learned potential proposes how the ions follow a strain or a field, and directions in which it slides are pinned. That can leave one cell's modulus a fifth too high. The moduli are Voigt's averages, an upper bound. Neighbours are counted within 1.32 times the cation's usual distance to its three nearest anions, and their means are over the cations. The mean bond length averages each kind of bond's median. The formation energy is from the elements' crystals and molecules, whose runs had their own cutoff and k-meshes, with no correction. The electrons' responses are plain r²SCAN's. The spectrum is of independent electrons on a finer mesh, with the empty bands raised by HSE06's shift. Tauc's line is fitted where α is 30,000 to 200,000 per cm, and no gap is given where it ends well below the cells' lowest transitions. The index is at 633 nm, from ε∞ in a finite field, with that spectrum's dispersion.", "check_against_measurements": {"summary": "Against measurements on dense films and bulk glasses of oxides and oxynitrides, this method's mean error, and its root-mean-square error in a change, were: density 1% low and 5% (45 cases); Young's modulus 18% low and 21% (29 cases); index 1% high and 3% (34 cases); dielectric constant κ 3% low and 37% (76 cases); Tauc gap 13% low and 23% (31 cases, and 1 with no value). Over amorphous materials of all sorts, they were 1% high and 2% for 50 bond lengths, and 1% high and 13% for 53 coordination numbers. No formation energy or thermal conductivity was compared.", "properties": {"density": {"bar": "met", "least_change_taken_as_resolved": "12%"}, "Young's modulus": {"bar": "missed, with an error in a change of 21% (23% among films), against a bar of 11% and 64% for predicting no change", "least_change_taken_as_resolved": "26%"}, "refractive index": {"bar": "missed, with an error in a change of 4.1% among films, against a bar of 3.5% and 19% for predicting no change", "least_change_taken_as_resolved": "7%"}, "dielectric constant κ": {"bar": "missed, with an error in a change of 37% (45% among films), against a bar of 15% and 90% for predicting no change", "least_change_taken_as_resolved": "45%"}, "Tauc gap": {"bar": "missed, with an error in a change of 23%, against a bar of 9% and 39% for predicting no change", "least_change_taken_as_resolved": "26%"}, "mean bond length": {"bar": "missed, with an error in a change of 2.7% among films, against a bar of 2% and 22% for predicting no change", "least_change_taken_as_resolved": "4%"}, "mean coordination number": {"bar": "missed, with an error in a change of 13% (15% among films), against a bar of 10% and 69% for predicting no change", "least_change_taken_as_resolved": "17%"}}}, "density_g_per_cm3": {"mean": 2.272, "standard_error": 0.051, "cells": 6}, "youngs_modulus_gpa": {"mean": 66.943, "standard_error": 4.16, "cells": 6}, "refractive_index": {"mean": 1.474, "standard_error": 0.015, "cells": 4}, "static_dielectric_constant": {"mean": 4.045, "standard_error": 0.152, "cells": 4}, "tauc_gap_ev": {"mean": 7.58, "standard_error": 0.088, "cells": 4}, "mean_coordination": {"mean": 4.0, "standard_error": 0.008, "cells": 6}, "mean_bond_length_angstrom": {"mean": 1.622, "standard_error": 0.002, "cells": 6}, "formation_energy_ev_per_atom": {"mean": -2.88, "standard_error": 0.009, "cells": 6}, "reuss_lower_bound_on_youngs_modulus_gpa": 59.826, "neighbours": {"Al": {"O": {"number": 4.0, "median_distance_angstrom": 1.743}}, "O": {"Al": {"number": 0.214, "median_distance_angstrom": 1.743}, "P": {"number": 0.275, "median_distance_angstrom": 1.542}, "Si": {"number": 1.496, "median_distance_angstrom": 1.619}}, "P": {"O": {"number": 4.0, "median_distance_angstrom": 1.542}}, "Si": {"O": {"number": 4.0, "median_distance_angstrom": 1.619}}}, "spectrum": {"note": "Near and below the gap it includes the defect states that so fast a quench leaves.", "photon_energy_ev": [6.6, 7.1, 7.6, 8.1, 8.6, 9.1, 9.6, 10.1, 10.6], "epsilon_2": [0.004, 0.014, 0.043, 0.086, 0.167, 0.322, 0.542, 0.834, 1.209]}, "notes_on_the_results": {"remarks": ["HSE06's highest filled and lowest empty levels at Γ, which may be a defect's, lie 6.48, 6.70, 6.19, 5.64 eV apart in the cells. It puts the six levels on each side of the gap 1.13 eV further apart, on average, than r²SCAN does.", "Tauc's line is fitted to the cells' mean r²SCAN spectrum of independent electrons, raised by that much, where α is 30,000 to 200,000 cm⁻¹. α first reaches 10,000 cm⁻¹ at 7.60 eV and 100,000 cm⁻¹ at 9.30 eV.", "The cells' own indices are 1.431, 1.490, 1.503, 1.470, and those cells' mean density is 2.275 g/cm³."]}, "run_times": ["melt and quench on the learned potential PET-MAD-S 1.6 (with VASP's single points, to correct its pressure), 6 runs (96 to 100 atoms): 5,030 to 7,304 s each on 4 vCPUs (AMD EPYC).", "r²SCAN+rVV10 relaxation in VASP, 6 runs (96 to 100 atoms): 209 to 1,315 s each on 16 vCPUs (AMD EPYC, Intel Xeon).", "r²SCAN response to a field in VASP, 4 runs (97 to 100 atoms): 619 to 1,180 s each on 16 vCPUs (Intel Xeon).", "r²SCAN+rVV10 force constants in VASP, 4 runs (97 to 100 atoms): 394 to 882 s each on 16 vCPUs (AMD EPYC, Intel Xeon).", "r²SCAN+rVV10 elastic constants in VASP, 6 runs (96 to 100 atoms): 964 to 3,169 s each on 16 vCPUs (AMD EPYC).", "HSE06 levels in VASP, 4 runs (97 to 100 atoms): 166 to 220 s each on 16 vCPUs (AMD EPYC, Intel Xeon).", "r²SCAN optical spectrum in VASP, 4 runs (97 to 100 atoms): 355 to 801 s each on 16 vCPUs (AMD EPYC, Intel Xeon).", "r²SCAN response to a field in VASP (again, by damped steps, as the Born charges had missed their sum rule) (97 atoms): 1,945 s on 16 vCPUs (AMD EPYC)."]}